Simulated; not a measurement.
{"formula": "VNiRuRh", "space_group": "Pmmm", "property": "orbital make-up of the electronic states", "method": {"name": "r²SCAN, with Löwdin's projections of the states", "program": "our DFT code", "known_error": "In our tests on 61 crystals, our DFT code and VASP agreed within 0.05 eV on a centre and 1 point on a share nine times in ten, but another choice of orbitals often changes a share by 10 to 60% of itself, and typically moves a centre by 0.1 eV, or by 0.3 for an early metal's d and 0.7 for a metal's p."}, "notes": ["Our DFT code projects the states on free atoms' orbitals, made orthogonal by Löwdin's method, and our own script averages over energy, so counts and shares are approximate.", "A shell's centre is the mean energy of the middle 80% of its filled states, over all its element's atoms, and its marks are the means around their 10% and 90% points. Its count includes its share of the bonds, so a formally empty shell has one too.", "Energies are from the Fermi level, and states are counted down to −12 eV, or −17 for V 3d. A shell may have gaps between its marks, so its centre is a mean and needn't be a level. Weight in a distant band can pull a mark far out, and the centre too.", "Densities of states are of both spins, and are converged to about 5%, except beside narrow peaks and in dips. Those at the Fermi level are averaged over about 0.1 eV, so beside a steep edge they take in its tail.", "The rest of the states lies in shells that aren't named, such as most elements' outer s, or in no orbital, as between the atoms. Most metals' empty p shells aren't projected on, so their neighbours' counts and shares take in part of that weight."], "values": {"filled_shells": {"V 3d": {"electrons_per_atom": 3.8, "centre_eV": -2.55, "lower_mark_eV": -5.0, "upper_mark_eV": -0.6}, "Ni 3d": {"electrons_per_atom": 8.7, "centre_eV": -2.27, "lower_mark_eV": -4.3, "upper_mark_eV": -1.0}, "Ru 4d": {"electrons_per_atom": 7.3, "centre_eV": -2.99, "lower_mark_eV": -5.2, "upper_mark_eV": -0.7}, "Rh 4d": {"electrons_per_atom": 8.2, "centre_eV": -3.44, "lower_mark_eV": -5.3, "upper_mark_eV": -1.1}}, "states_at_the_fermi_level_per_eV_per_atom": 0.65, "mean_states_per_eV_per_atom_in_ranges_from_the_fermi_level": {"−1.5 to 0 eV": 1.18, "−0.3 to 0 eV": 0.72, "0 to 0.3 eV": 0.8, "0 to 1.5 eV": 1.22}, "shares_at_the_fermi_level_percent": {"Ru 4d": 30, "Rh 4d": 24, "Ni 3d": 21, "V 3d": 16, "the rest": 8}, "states_at_the_fermi_level_per_eV_per_atom_of_its_element": {"V 3d": 0.42, "Ni 3d": 0.54, "Ru 4d": 0.79, "Rh 4d": 0.63}}, "structure": {"cell": {"a": 3.519, "b": 3.732, "c": 3.835}, "sites": [["V", "1a", 0, 0, 0], ["Ni", "1g", 0, 0.5, 0.5], ["Ru", "1f", 0.5, 0.5, 0], ["Rh", "1d", 0.5, 0, 0.5]], "relaxed_in": "r²SCAN", "starting_structure": "a calculated one from the Alexandria database"}, "ground_state": {"method": "r²SCAN", "program": "our DFT code", "energy_above_hull_meV_per_atom": 22, "magnetic_order": "none"}, "notes_on_the_results": {"notes": ["Within 1.5 eV of the Fermi level the density of states, per eV and atom and averaged over about 0.1 eV, is highest (1.94) at −1.45 eV. Within 1.5 eV of the Fermi level it is lowest (0.65) at the Fermi level."]}, "run_times": {"this_property": ["Our DFT code, r²SCAN single point with density of states (4 atoms, 900 k-points, 5,814-point k-mesh for the density of states): 41 s on 4 vCPUs (AMD EPYC)."]}}